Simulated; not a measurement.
{"formula": "C10H6CdN12", "space_group": "I4_1/amd", "property": "relaxed structure and formation energy", "method": {"name": "r²SCAN+rVV10", "program": "dft", "known_error": "On molecular and organic crystals with hydrogen in our tests, none with a Hubbard U, it put 14 formation energies 0.1 eV per atom below their measured enthalpies, and made volumes 5% too small, on average. Its competing phases and elements may have used one too. Put on one zero, their energies agreed within 0.13 meV per atom in nine of ten, but about one magnetic run in fifty ended in another state."}, "notes": ["The hull is built from a list of measured and predicted phases of these elements, in the same method. Most of those were relaxed by a learned potential and then loosely by DFT, which in a few left the potential's cell as it was.", "The formation energy leaves out zero-point energy, which matters with so much hydrogen.", "An organic compound can lie far above the hull and still keep, since its bonds change only over high barriers.", "The groups are judged by their atoms' distances, and leave out bonds to metals.", "A label such as C1 counts that element's sites, in the structure's order.", "The formation energy is relative to hcp Cd, graphite, N₂ molecules and H₂ molecules.", "Our list of phases has no other structure of this formula, so none was compared.", "The gap in r²SCAN+rVV10 is typically 20 to 30% too narrow, by our tests."], "values": {"formation_energy_eV_per_atom": 0.129, "energy_above_hull_meV_per_atom": 261, "cohesive_energy_eV_per_atom": 5.04, "band_gap_eV": 3.53, "gap_is_direct": false, "least_direct_gap_eV": 3.54, "density_g_per_cm3": 2.0, "volume_Å3_per_atom": 11.67, "magnetic_order": "none", "covalent_groups_of_non_metals_per_formula_unit": {"C5H3N6": 2}, "dimensions_of_bonding": 2, "is_polar": false, "nearest_neighbours_Å": {"C–H": 1.08, "N–N": 1.31, "C–N": 1.33, "Cd–N": 2.3}, "neighbours": {"Cd": "8 N (4 at 2.30 and 4 at 2.81 Å) [4 more N at 3.34 Å]", "C1 and C2": "2 N at 1.33 to 1.34 Å and 1 C at 1.45 Å", "C3": "1 H at 1.08 Å and 2 C at 1.39 Å (C–C–C 117°)", "C4": "1 H at 1.08 Å, 1 N at 1.33 Å and 1 C at 1.39 Å (N–C–C 122°)", "N1": "2 C at 1.33 and 1.34 Å (116° apart) and 1 Cd at 2.81 Å", "N2": "1 C at 1.33 Å, 1 N at 1.34 Å (C–N–N 106°) and 1 Cd at 2.30 Å", "N3": "2 N at 1.31 and 1.34 Å (109° apart)", "H1 and H2": "1 C at 1.08 Å"}, "lowest_mixture_of_other_formulas": [{"formula": "C3H6N6", "space_group": "P2_1/c", "share_of_atoms": 0.517, "formation_energy_eV_per_atom": -0.23}, {"formula": "C", "share_of_atoms": 0.207}, {"formula": "N2", "space_group": "P4_2/mnm", "share_of_atoms": 0.138, "formation_energy_eV_per_atom": -0.047, "structure_is_from": "the Materials Project"}, {"formula": "CdCN2", "space_group": "R-3m", "share_of_atoms": 0.138, "formation_energy_eV_per_atom": -0.051, "structure_is_from": "the Materials Project"}], "energy_above_that_mixture_meV_per_atom": 261}, "structure": {"origin_choice": 2, "cell": {"a": 6.448, "c": 32.548}, "sites": [["Cd", "4a", 0, 0.75, 0.125], ["C", "8e", 0, 0.25, 0.1218], ["C", "8e", 0, 0.25, 0.1665], ["C", "8e", 0, 0.25, 0.2479], ["C", "16h", 0, 0.0661, 0.2258], ["N", "16h", 0, 0.0647, 0.1848], ["N", "16h", 0, 0.0806, 0.0985], ["N", "16h", 0, 0.1484, 0.0596], ["H", "8e", 0, 0.25, 0.2812], ["H", "16h", 0, 0.0828, 0.7588]], "relaxed_in": "r²SCAN+rVV10", "before_relaxation": {"source": "a measured one from the Crystallography Open Database", "space_group": "I4_1/amd", "origin_choice": 2, "cell": {"a": 6.469, "c": 32.806}, "sites": [["Cd", "4a", 0, 0.75, 0.125], ["C", "8e", 0, 0.25, 0.1222], ["C", "8e", 0, 0.25, 0.1669], ["C", "8e", 0, 0.25, 0.247], ["C", "16h", 0, 0.0688, 0.2256], ["N", "16h", 0, 0.0656, 0.1848], ["N", "16h", 0, 0.081, 0.0995], ["N", "16h", 0, 0.1491, 0.0606], ["H", "8e", 0, 0.25, 0.2753], ["H", "16h", 0, 0.0557, 0.7603]]}}, "measured": ["Measured at an unlisted temperature: a = 6.469 Å and c = 32.806 Å (Zhang et al., Chemical communications (Cambridge, England), 2008; COD 7102901). The relaxed volume is 1.4% smaller. In the measured cell, the relaxed fractional coordinates put every atom but H within 0.04 Å of its measured place, and every H within 0.20 Å. A measured place of H is often rough, above all where it was found with X-rays, which hardly see H and put it too near the atom that it is bonded to."], "notes_on_the_results": {"notes": ["DFT reaches this structure both by itself and after a learned potential has taken the relaxation's first steps. No distortion of lower symmetry was looked for, except any that an order of spins or orbitals brings, so the crystal may be unstable against one.", "The strongest bonds, judged by their lengths, form layers, and the shortest contact between those is N–H at 2.56 Å. Between atoms other than H it is C–C at 3.23 Å.", "No moments survive from a start with parallel spins.", "The band gap is indirect, from a point near k = (0.4, 0, 0) to Γ. The least direct gap lies at Γ. Here k is in the reciprocal axes of the conventional cell."]}, "run_times": {"relaxation_and_ground_state": ["The learned potential PET-MAD, first guess at the structure, which DFT may not use (58 atoms): 32 s on 4 vCPUs (AMD EPYC).", "r²SCAN+rVV10 single point, 2 runs (58 atoms, 25 k-points, spin-polarised): 16 s each on 16 vCPUs (AMD EPYC).", "r²SCAN+rVV10 relaxation, 3 runs (58 atoms): from 15 s (64 k-points, 2 steps) to 27 s (25 k-points, 10 steps) on 16 vCPUs (AMD EPYC), summing to 58 s.", "r²SCAN+rVV10 single point with band energies, 2 runs (58 atoms, 25 k-points): 12 s (bands at 17 k-points) and 16 s (bands at 27 k-points) on 16 vCPUs (AMD EPYC).", "Together these used 34 vCPU-minutes."]}}